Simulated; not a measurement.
{"material": "amorphous Si₀.₆Sc₀.₄O₁.₈ on GaN", "family": "amorphous insulators on GaN and silicon carbide", "design": {"channel": "GaN", "host": "Si", "guest": "Sc", "share": 0.4, "nitrogen": 0}, "what": "one cell of amorphous Si₀.₆Sc₀.₄O₁.₈", "formula": "Sc16O72Si24", "method": "Quenched from the melt with the learned potential PET-MAD, which also gave the vibrations, and relaxed with its cell in r²SCAN (our DFT code). The gap with vibrations is from one snapshot, so its difference from the gap at rest is noisy. A gap is at Γ. It passes over one filled level for every 20 anions, and up to as many empty ones that are spread over fewer than ten atoms. The optical permittivity is from r²SCAN in VASP.", "check_against_measurements": {"summary": "Barriers for holes were compared with 18 photoemission values from three groups, mostly of simple oxides on GaN. A change of insulator within one group's values was 0.63 eV off, against 1.03 eV for predicting no change, but among the metal oxides alone it was hardly better than predicting no change. Barriers for electrons failed the same check (1.6 eV off, no better than no change), and oxynitrides, the interface's own dipole and the other properties are unchecked.", "properties": {"barrier for holes": {"bar": "missed, with an error in a change of 0.63 eV, where 0.5 was allowed and predicting no change gives 1.03", "least_change_taken_as_resolved": "0.65 eV"}}, "failed": {"barrier for electrons": "an error in a change of 1.63 eV, against a bar of 0.50 and 1.60 for predicting no change"}}, "known_limit": "Against 12 measured cases on GaN and SiC, ten of this method's conduction edges were within about 0.8 eV, as often high as low. MgO's was about 3 eV too low, and that of an oxide of Al and Ti 1.5 eV too high. So a change in the barrier for electrons between insulators was no better than predicting none.", "caveats": ["By our own rule, a cell is partly crystallised if its cations' strongest Bragg peak is over half a perfect crystal's. Glassy ones have 0.15 to 0.4 of it, and some lie between.", "The hybrid's gaps of these glasses can miss those of real films by about 2 eV either way. Silica's is 9.9 eV against a measured 8.9 (Afanas'ev and Stesmans, 2000), and MgO's barriers on GaN are 2.3 eV for holes and 0.1 for electrons, against a measured 1.2 and 2.8 (Supardan and colleagues, 2019)."], "quench_ps": 13.8, "partly_crystallised": false, "density_g_cm3": 2.71, "optical_permittivity_zz": 2.664, "gap_ev": {"r2scan": 4.817, "hse06": 6.01, "dielectric_dependent_pbe0": 8.142, "dielectric_dependent_pbe0_with_vibrations": 7.738}, "cations": {"Sc": {"anions_around": 5.625, "median_bond_angstrom": 2.116}, "Si": {"anions_around": 4.0, "median_bond_angstrom": 1.627}}, "largest_force_left_ev_angstrom": 0.08, "structure_from_learned_potential": {"lattice_angstrom": [[11.757, 0.0, 0.0], [0.0, 11.757, 0.0], [0.0, 0.0, 11.757]], "sites_fractional": [["O", 0.3128, 0.8159, 0.263], ["Sc", 0.3295, 0.0787, 0.7851], ["Sc", 0.7573, 0.214, 0.8812], ["Sc", 0.8846, 0.4144, 0.4035], ["Si", 0.6307, 0.0911, 0.4175], ["O", 0.5926, 0.199, 0.9263], ["O", 0.8689, 0.2228, 0.458], ["O", 0.77, 0.3717, 0.8198], ["Si", 0.9616, 0.8105, 0.0814], ["O", 0.6586, 0.1493, 0.5404], ["O", 0.099, 0.6212, 0.6214], ["Si", 0.1513, 0.345, 0.4717], ["Sc", 0.9573, 0.2133, 0.1081], ["O", 0.1635, 0.0455, 0.8451], ["O", 0.3876, 0.7597, 0.7911], ["O", 0.9155, 0.5449, 0.2675], ["O", 0.488, 0.9556, 0.8296], ["O", 0.5, 0.9549, 0.1404], ["O", 0.5431, 0.7214, 0.1468], ["Sc", 0.0633, 0.5527, 0.9104], ["Si", 0.3113, 0.0002, 0.5071], ["Si", 0.8396, 0.8567, 0.5846], ["Sc", 0.8184, 0.4219, 0.1189], ["Sc", 0.5521, 0.0337, 0.9668], ["O", 0.9814, 0.0384, 0.4282], ["O", 0.2615, 0.0733, 0.1385], ["Si", 0.0555, 0.1268, 0.8722], ["O", 0.0079, 0.7158, 0.9925], ["O", 0.0844, 0.8687, 0.1164], ["Sc", 0.0804, 0.4908, 0.2254], ["O", 0.3277, 0.6342, 0.1317], ["Si", 0.7367, 0.7268, 0.7856], ["O", 0.9711, 0.8283, 0.5747], ["O", 0.2085, 0.4399, 0.887], ["O", 0.7683, 0.5958, 0.8022], ["O", 0.2576, 0.431, 0.2219], ["Si", 0.6912, 0.7912, 0.3771], ["O", 0.9236, 0.139, 0.2458], ["Si", 0.2584, 0.7736, 0.8392], ["O", 0.9001, 0.4957, 0.9578], ["Si", 0.3388, 0.4595, 0.3323], ["O", 0.1861, 0.8293, 0.7381], ["Si", 0.7737, 0.9117, 0.957], ["Si", 0.844, 0.484, 0.8319], ["O", 0.9274, 0.1027, 0.8211], ["O", 0.8169, 0.2081, 0.6704], ["O", 0.8296, 0.9835, 0.6452], ["O", 0.5361, 0.8561, 0.6391], ["Si", 0.5053, 0.8661, 0.5075], ["Si", 0.8237, 0.6417, 0.2308], ["O", 0.6706, 0.8638, 0.261], ["O", 0.9157, 0.5041, 0.5402], ["O", 0.0239, 0.106, 0.6329], ["O", 0.8057, 0.8115, 0.8696], ["O", 0.3764, 0.0888, 0.9579], ["Si", 0.7573, 0.245, 0.5464], ["O", 0.1431, 0.2045, 0.4755], ["O", 0.5679, 0.7656, 0.4368], ["O", 0.7694, 0.7647, 0.6586], ["O", 0.0446, 0.1023, 0.0078], ["O", 0.0845, 0.2596, 0.8528], ["O", 0.7838, 0.3616, 0.2796], ["O", 0.4746, 0.448, 0.3003], ["O", 0.2517, 0.2718, 0.0113], ["O", 0.9696, 0.4943, 0.7572], ["O", 0.146, 0.6655, 0.2438], ["O", 0.1277, 0.5405, 0.0651], ["Sc", 0.5458, 0.5542, 0.1471], ["Si", 0.8978, 0.0945, 0.6843], ["Si", 0.215, 0.3055, 0.8743], ["O", 0.3526, 0.0594, 0.6219], ["O", 0.7556, 0.0555, 0.3673], ["O", 0.3332, 0.0567, 0.3857], ["O", 0.6599, 0.8789, 0.0316], ["O", 0.728, 0.0305, 0.9069], ["O", 0.7736, 0.8577, 0.4639], ["Sc", 0.6221, 0.3438, 0.3189], ["Si", 0.5901, 0.8475, 0.1496], ["Si", 0.0818, 0.0855, 0.5091], ["Si", 0.023, 0.507, 0.6227], ["O", 0.1714, 0.978, 0.5192], ["O", 0.2567, 0.849, 0.9587], ["O", 0.4565, 0.4709, 0.0234], ["O", 0.3034, 0.2433, 0.7927], ["O", 0.8854, 0.9171, 0.036], ["O", 0.2814, 0.3856, 0.4366], ["O", 0.6043, 0.7504, 0.816], ["O", 0.7373, 0.5828, 0.1406], ["O", 0.3265, 0.5977, 0.36], ["O", 0.6309, 0.3936, 0.1409], ["Sc", 0.535, 0.3201, 0.0314], ["Sc", 0.1242, 0.7821, 0.5938], ["Sc", 0.1746, 0.715, 0.0635], ["Si", 0.8801, 0.1119, 0.3685], ["O", 0.062, 0.3926, 0.3765], ["O", 0.2059, 0.6579, 0.8912], ["O", 0.8893, 0.7539, 0.1843], ["O", 0.4372, 0.2231, 0.1266], ["O", 0.3665, 0.8694, 0.5002], ["O", 0.5772, 0.185, 0.3353], ["Sc", 0.3613, 0.9733, 0.2473], ["Sc", 0.1708, 0.9805, 0.0212], ["O", 0.1086, 0.3976, 0.5936], ["O", 0.9891, 0.3699, 0.1439], ["Sc", 0.2876, 0.4749, 0.0531], ["Si", 0.2831, 0.6814, 0.2584], ["Si", 0.5028, 0.8312, 0.7701], ["Si", 0.3321, 0.168, 0.0625], ["O", 0.7149, 0.3638, 0.4962], ["O", 0.8162, 0.2603, 0.0294], ["O", 0.7496, 0.6716, 0.3439], ["O", 0.5511, 0.9813, 0.4438]]}, "structure_after_r2scan": {"lattice_angstrom": [[11.467, -0.461, 0.211], [-0.461, 11.417, 0.029], [0.211, 0.029, 11.934]], "sites_fractional": [["O", 0.3308, 0.8377, 0.2544], ["Sc", 0.3323, 0.0629, 0.7812], ["Sc", 0.7612, 0.1964, 0.8833], ["Sc", 0.8664, 0.4246, 0.4083], ["Si", 0.6156, 0.0834, 0.4236], ["O", 0.5882, 0.1879, 0.9031], ["O", 0.8639, 0.2267, 0.462], ["O", 0.7328, 0.3724, 0.8435], ["Si", 0.9568, 0.8326, 0.1163], ["O", 0.6366, 0.1757, 0.5266], ["O", 0.1135, 0.6282, 0.6366], ["Si", 0.1445, 0.3562, 0.4595], ["Sc", 0.9467, 0.1985, 0.1137], ["O", 0.1602, 0.0489, 0.8414], ["O", 0.3741, 0.7281, 0.8211], ["O", 0.913, 0.5472, 0.2631], ["O", 0.4747, 0.9436, 0.8298], ["O", 0.5203, 0.951, 0.1284], ["O", 0.5271, 0.7082, 0.1727], ["Sc", 0.0803, 0.5048, 0.8884], ["Si", 0.3117, 0.0003, 0.5117], ["Si", 0.8413, 0.8427, 0.5878], ["Sc", 0.8265, 0.4254, 0.12], ["Sc", 0.5395, 0.0298, 0.9654], ["O", 0.9726, 0.0366, 0.4403], ["O", 0.2786, 0.0967, 0.1522], ["Si", 0.0623, 0.1358, 0.8744], ["O", 0.9734, 0.7191, 0.0413], ["O", 0.0901, 0.8893, 0.131], ["Sc", 0.084, 0.4895, 0.2187], ["O", 0.3189, 0.6638, 0.0969], ["Si", 0.7375, 0.7295, 0.8], ["O", 0.9765, 0.8228, 0.5773], ["O", 0.2522, 0.4514, 0.8699], ["O", 0.7617, 0.5971, 0.8311], ["O", 0.2617, 0.4365, 0.2015], ["Si", 0.6769, 0.7764, 0.3878], ["O", 0.9167, 0.1301, 0.2569], ["Si", 0.2438, 0.775, 0.8381], ["O", 0.9078, 0.4765, 0.9479], ["Si", 0.3447, 0.468, 0.3079], ["O", 0.2176, 0.8525, 0.7308], ["Si", 0.7777, 0.9027, 0.9764], ["Si", 0.8335, 0.4816, 0.8353], ["O", 0.9288, 0.1091, 0.8247], ["O", 0.8048, 0.1937, 0.678], ["O", 0.8299, 0.9719, 0.6506], ["O", 0.5068, 0.8195, 0.649], ["Si", 0.482, 0.8429, 0.5207], ["Si", 0.8247, 0.6491, 0.2415], ["O", 0.6565, 0.8605, 0.2799], ["O", 0.9361, 0.5419, 0.5144], ["O", 0.0253, 0.1199, 0.635], ["O", 0.8169, 0.8241, 0.8715], ["O", 0.3637, 0.0821, 0.963], ["Si", 0.7569, 0.25, 0.5583], ["O", 0.145, 0.2126, 0.466], ["O", 0.5474, 0.7467, 0.4485], ["O", 0.7684, 0.7479, 0.6694], ["O", 0.0573, 0.1177, 0.0092], ["O", 0.108, 0.2739, 0.8515], ["O", 0.7484, 0.358, 0.2818], ["O", 0.479, 0.4358, 0.2724], ["O", 0.2819, 0.2867, 0.0035], ["O", 0.948, 0.4845, 0.7401], ["O", 0.1523, 0.6679, 0.2319], ["O", 0.1263, 0.527, 0.0459], ["Sc", 0.5717, 0.5512, 0.1414], ["Si", 0.8971, 0.0914, 0.6897], ["Si", 0.2507, 0.3109, 0.8676], ["O", 0.3627, 0.0599, 0.6211], ["O", 0.7448, 0.0456, 0.3905], ["O", 0.3375, 0.0597, 0.3932], ["O", 0.6824, 0.8269, 0.0543], ["O", 0.7178, 0.0175, 0.9339], ["O", 0.7692, 0.8374, 0.4735], ["Sc", 0.5903, 0.2991, 0.241], ["Si", 0.5919, 0.8363, 0.1612], ["Si", 0.0802, 0.0909, 0.5116], ["Si", 0.0204, 0.5187, 0.6125], ["O", 0.1665, 0.9854, 0.5271], ["O", 0.2385, 0.8515, 0.9542], ["O", 0.478, 0.4875, 0.0093], ["O", 0.3335, 0.2398, 0.7903], ["O", 0.8885, 0.9348, 0.0543], ["O", 0.2788, 0.4047, 0.4189], ["O", 0.602, 0.7523, 0.8299], ["O", 0.7509, 0.5939, 0.1377], ["O", 0.3476, 0.6106, 0.3209], ["O", 0.6504, 0.3914, 0.0945], ["Sc", 0.5709, 0.3535, 0.9584], ["Sc", 0.1379, 0.7928, 0.5945], ["Sc", 0.1443, 0.7121, 0.0545], ["Si", 0.8742, 0.1084, 0.3814], ["O", 0.0531, 0.395, 0.3685], ["O", 0.149, 0.6681, 0.8734], ["O", 0.8852, 0.7828, 0.2295], ["O", 0.4775, 0.2321, 0.1015], ["O", 0.3395, 0.8562, 0.5108], ["O", 0.5556, 0.1353, 0.3152], ["Sc", 0.3913, 0.0038, 0.2507], ["Sc", 0.1845, 0.9959, 0.0263], ["O", 0.0989, 0.4052, 0.5811], ["O", 0.9824, 0.3617, 0.1476], ["Sc", 0.3046, 0.4974, 0.0381], ["Si", 0.2958, 0.7006, 0.2305], ["Si", 0.49, 0.8112, 0.7829], ["Si", 0.3525, 0.1827, 0.0607], ["O", 0.7551, 0.3861, 0.5473], ["O", 0.8153, 0.2439, 0.0284], ["O", 0.7283, 0.6543, 0.3461], ["O", 0.5382, 0.9693, 0.4737]]}, "run_times": ["r²SCAN and HSE06 on the channel's crystal in our DFT code (4 atoms): 11 s on 16 vCPUs (Intel Xeon).", "melt, quench and vibrations of the glass with PET-MAD, 6 runs (112 atoms): 978 to 3,005 s each on 4 vCPUs (AMD EPYC, Intel Xeon).", "r²SCAN relaxation of the glass in our DFT code, 6 runs (112 atoms): 117 to 459 s each on 16 vCPUs (AMD EPYC).", "levels of the glass in our DFT code, once with HSE06 and twice with dielectric-dependent PBE0, 6 runs (112 atoms): 226 to 379 s each on 16 vCPUs (AMD EPYC, Intel Xeon).", "melt and quench of the insulator on the channel with PET-MAD, 10 runs (289 atoms): 1,068 to 1,931 s each on 16 vCPUs (AMD EPYC, Intel Xeon).", "r²SCAN relaxation of the stack in our DFT code, 10 runs (379 atoms): 428 to 923 s each on 16 vCPUs (AMD EPYC, Intel Xeon)."]}